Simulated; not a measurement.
{"formula": "CsGe", "space_group": "P-43n", "property": "orbital make-up of the electronic states", "method": {"name": "r²SCAN, with Löwdin's projections of the states", "program": "our DFT code", "known_error": "In our tests on 61 crystals, our DFT code and VASP agreed within 0.05 eV on a centre and 1 point on a share nine times in ten, but another choice of orbitals often changes a share by 10 to 60% of itself, and typically moves a centre by 0.1 eV, or by 0.3 for an early metal's d and 0.7 for a metal's p."}, "notes": ["Our DFT code projects the states on free atoms' orbitals, made orthogonal by Löwdin's method, and our own script averages over energy, so counts and shares are approximate.", "A shell's centre is the mean energy of the middle 80% of its filled states, over all its element's atoms, and its marks are the means around their 10% and 90% points. Its count includes its share of the bonds, so a formally empty shell has one too.", "Energies are from the valence-band top, and states are counted down to −17 eV. A shell may have gaps between its marks, so its centre is a mean and needn't be a level. Weight in a distant band can pull a mark far out, and the centre too.", "The shares of the highest filled and the lowest empty state are means over any states that are degenerate with them. Those within 0.3 eV can differ, since a flatter band nearby can outweigh that state.", "The empty d shell of Cs isn't projected on, so the other atoms' shares take in part of that weight.", "These states are calculated without spin–orbit coupling, which would split Cs 5p.", "The remaining notes are on the crystal's structure and ground state.", "The gap in r²SCAN is typically 20 to 30% too narrow, by our tests."], "caution": "Some of these results are doubtful; see the notes after them.", "values": {"filled_shells": {"Cs 5p": {"electrons_per_atom": 5.9, "centre_eV": -9.7, "lower_mark_eV": -10.2, "upper_mark_eV": -9.4}, "Ge 4s": {"electrons_per_atom": 1.6, "centre_eV": -6.82, "lower_mark_eV": -11.1, "upper_mark_eV": -3.8}, "Ge 4p": {"electrons_per_atom": 3.0, "centre_eV": -1.35, "lower_mark_eV": -7.4, "upper_mark_eV": -0.2}}, "shares_within_0.3_eV_of_the_valence_band_top_percent": {"Ge 4p": 92, "the rest": 8}, "shares_within_0.3_eV_of_the_conduction_band_bottom_percent": {"Ge 4p": 28, "Ge 4s": 10, "the rest": 62}, "shares_of_the_highest_filled_state_percent": {"Ge 4p": 92, "Ge 4s": 1, "the rest": 8}, "shares_of_the_lowest_empty_state_percent": {"Ge 4p": 14, "Ge 4s": 12, "the rest": 74}}, "structure": {"cell": {"a": 13.765}, "sites": [["Cs", "8e", 0.167, 0.167, 0.167], ["Cs", "24i", 0.0653, 0.1409, 0.663], ["Ge", "8e", 0.4341, 0.4341, 0.4341], ["Ge", "24i", 0.0614, 0.4289, 0.6852]], "relaxed_in": "r²SCAN", "starting_structure": "a measured one from the Crystallography Open Database"}, "ground_state": {"method": "r²SCAN", "program": "our DFT code", "energy_above_hull_meV_per_atom": 0, "magnetic_order": "none"}, "notes_on_the_results": {"notes": ["The highest energy at which Cs 5p holds most of the states is −9.20 eV, and the next band begins 2.95 eV above that.", "The rest of the states lies in shells that aren't named, such as most elements' outer s, or in no orbital, as between the atoms. At the conduction-band bottom it is so large that the named shells are a poor description. Most metals' empty p shells aren't projected on, so their neighbours' counts and shares take in part of that weight."]}, "run_times": {"this_property": ["Our DFT code, r²SCAN single point with density of states (64 atoms, 3×3×3 k-mesh, 4×4×4 k-mesh for the density of states): 16 min on 16 vCPUs (Intel Xeon)."]}}